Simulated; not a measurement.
{"formula": "MgF2", "space_group": "P4_2/mnm", "property": "the elastic constants, and the bulk, shear and Young's moduli", "method": {"name": "small strains, starting from the crystal as relaxed in vdW-DF2", "program": "VASP 6.6.1", "run_in": "vdW-DF2", "as_run": ["VASP strained the relaxed crystal, in vdW-DF2."], "in_general": "The cell is strained slightly along each independent direction, its atoms are relaxed, and the elastic constants are read from the stresses, in the ground state's own method and magnetic order. The moduli are Hill's means for a dense polycrystal at 0 K. They say how a perfect crystal gives at first, and nothing of when it yields or breaks. Our DFT code, VASP or ABINIT gives the forces and stresses, and our own scripts fit the constants to them. Outside our DFT code they also relax the atoms, and they correct VASP's stress for its cutoff."}, "notes": ["VASP strained the relaxed crystal, in vdW-DF2."], "values": {"bulk_modulus_in_GPa": 95, "shear_modulus_in_GPa": 51, "Young's_modulus_in_GPa": 129}, "structure": {"cell": {"a": 4.709, "c": 3.102}, "sites": [["Mg", "2a", 0, 0, 0], ["F", "4f", 0.3031, 0.3031, 0]], "relaxed_in": "vdW-DF2", "starting_structure": "a measured one from the Crystallography Open Database"}, "notes_on_the_results": {"notes": ["Elastic constants in GPa (atoms relaxed under strains of about 1%, x along a and y in the plane of a and b): C₁₁ = 130, C₁₂ = 84.7, C₁₃ = 58.1, C₃₃ = 196, C₄₄ = 51.9, C₆₆ = 89.7.", "A polycrystal, by Hill's mean: bulk modulus 94.8 GPa, shear modulus 50.6 GPa, Young's modulus 129 GPa, Poisson's ratio 0.27."]}, "run_times": {"this_calculation": ["The learned potential PET-OMat, finite-difference Hessian to precondition DFT's relaxation, 4 runs (6 atoms): 10 to 11 s each on 4 vCPUs (AMD EPYC), summing to 41 s.", "VASP, vdW-DF2 relaxation in a fixed cell for the elastic constants, 4 runs (6 atoms, 250 k-points): from 38 s (2 steps) to 1.7 min (5 steps) on 16 vCPUs (AMD EPYC), summing to 4.9 min.", "Together these used 81 vCPU-minutes."]}}